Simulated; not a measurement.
{"formula": "RhPTe", "space_group": "Pca2_1", "property": "spin–orbit splittings at the band edges", "method": {"name": "r²SCAN with spin–orbit coupling", "program": "dft", "known_error": "In our tests on 11 semiconductors with no atom heavier than tellurium, r²SCAN's split-off energies were typically 5% under the measured ones (in Carrier and Wei, arXiv:cond-mat/0403409), while its gaps are usually too narrow, and its spin splittings have had only one test against measurement (Sakano et al., arXiv:1205.3005)."}, "notes": ["The bands, and so the gap, were made self-consistent with spin–orbit coupling, with no atom moved.", "Coordinates of k are in the reciprocal axes of the conventional cell."], "caution": "The crystal's structure or ground state is in some doubt; see the notes after the results.", "values": {"r²SCAN_gap_without_the_coupling_eV": 0.7, "r²SCAN_gap_with_the_coupling_eV": 0.65, "valence_top_at": "near k = (0.4, 0.38, 0)", "conduction_bottom_at": "near k = (0, 0.12, 0)", "valence_spin_splitting_meV": 100, "conduction_spin_splitting_meV": 16}, "structure": {"cell": {"a": 6.064, "b": 6.105, "c": 6.059}, "sites": [["Rh", "4a", 0.0196, 0.2226, 0], ["P", "4a", 0.1216, 0.1184, 0.3709], ["Te", "4a", 0.1162, 0.6417, 0.1094]], "relaxed_in": "r²SCAN", "starting_structure": "a calculated one from the Alexandria database"}, "ground_state": {"method": "r²SCAN", "program": "dft", "energy_above_hull_meV_per_atom": 23, "magnetic_order": "none"}, "notes_on_the_results": {"notes": ["Without the coupling, neither edge is a threefold level that lies clear of the other bands, so no split-off energy is given.", "Spins at the valence edge: the band's two branches lie 104 meV apart. The edge lies 0.168 Å⁻¹ from the zone-boundary point k = (0.5, 0.5, 0), where time reversal makes them meet, and 292 meV higher than the band there. That is more than the splitting, so the edge has been moved by something else, and no linear coefficient describes it.", "Spins at the conduction edge: the band's two branches lie 16 meV apart. The edge lies 0.129 Å⁻¹ from Γ, where time reversal makes them meet, and 38 meV lower than the band there. That is more than the splitting, so the edge has been moved by something else, and no linear coefficient describes it. Close to Γ the band's branches part by 2αk, with α of 0.29 eV Å along [0 1 0] and next to nothing across it, which doesn't count as the edge's.", "The remaining notes are on the crystal's structure and ground state.", "The crystal lies 23 meV per atom above another structure of this formula, one from Alexandria in space group Pbca.", "Without spin–orbit coupling, a narrow gap in r²SCAN of a compound of Sb, Te, Hg or Tl can be too wide as well as too narrow."]}, "run_times": {"this_property": ["r²SCAN+SOC single point with band energies (12 atoms, 96 k-points, with a search for the band edges over many further k-points): 59 s on 16 vCPUs (AMD EPYC)."]}}